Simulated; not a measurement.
{"material": "amorphous SiO₂/largely crystalline HfO₂ with an oxide layer of 50% Ca and 50% U", "family": "dipole layers between amorphous silica and largely crystalline hafnia", "design": {"dopant": "U", "codopant": "Ca", "share": 50}, "added_cations_1e14_per_cm2": {"Ca": 3.63, "U": 3.63}, "method": "Learned potentials made this structure. NEP89 quenched the two films, and PET-MAD relaxed them, and then, with every mass set to 25 u, melted the middle of the stack at 5000 K, held it at 3200 K for 4.5 ps, cooled it to 1400 K in 9 ps and then to 100 K, and relaxed it. r²SCAN at 500 eV (PAW, Γ point, dipole correction) then relaxed it for up to 12 steps, towards 0.12 eV/Å. Atoms tagged 0 stayed where the potentials put them, and those tagged 2 moved as one body. The undoped stacks' and crystalline oxides' values were calculated beforehand in the DFT code, with the same PAW files. A threshold shift is the vacuum step of a blank, which is the same stack with a layer of HfO₂, less this stack's.", "check_against_measurements": "This method missed its check: for six elements, differences between mean shifts were 0.32 V off, where 0.25 was allowed and predicting no change gives 0.44. That supports a large change's direction, and not its size. The other quantities are unchecked. No measured shift was compared for Ca. No measured shift was compared for U.", "limits": "There is no silicon channel, gate metal or fixed charge, and the layer was put at the interface by hand. The potentials have no explicit long-range electrostatics. PET-MAD's energies favour large dipoles more than r²SCAN's do, so it probably exaggerates differences between layers. The slab's free faces can set its gap. The melt's height is fixed by an assumed volume for each oxide, which the added thickness mostly repeats.", "note": "This is one small glass. Its step scatters from glass to glass by 0.6 to 1.2 V, depending on the layer, so only the mean of many is a prediction. A state's shares are as the DFT code divides it among the atoms, and another division would give other shares.", "zero_of_the_shifts": "The blank only adds HfO₂ to HfO₂, which should shift nothing, yet its vacuum step lies 0.26 ± 0.05 V from that of the stack with no layer, for an unknown cause. So the zero of these shifts is unsure by about that much, and those from the blank were mostly more negative than the measured ones.", "threshold_shift_of_all_cells_V": {"mean": -0.321, "standard_error": 0.074, "cells": 124, "mean_from_the_stack_with_no_layer": -0.041}, "r2SCAN": {"vacuum_step_hafnia_less_silica_eV": -1.508, "slab_gap_eV": 1.298, "highest_filled_state_shares": {"Si": 0.01, "O": 0.91, "Hf": 0.02, "U": 0.05, "Ca": 0.0}, "lowest_empty_state_shares": {"Si": 0.0, "O": 0.08, "Hf": 0.0, "U": 0.92, "Ca": 0.0}, "threshold_shift_V": -0.186, "largest_force_left_eV_per_angstrom": 1.98, "dopants": {"Ca": {"effective_coordination_number": 4.86, "oxygen_bond_angstrom": 2.349, "share_of_its_oxygens_on_Si": 0.56, "share_of_its_oxygens_on_Hf": 0.25}, "U": {"effective_coordination_number": 4.26, "oxygen_bond_angstrom": 2.01, "share_of_its_oxygens_on_Si": 0.32, "share_of_its_oxygens_on_Hf": 0.42}}, "Si_O_Si_bridges": 38, "oxygens_on_one_Si": 21, "O_O_bonds": 0}, "structure_from_the_learned_potentials": {"cell_angstrom": [10.5, 10.5, 30.0], "elements": "Si O O O O O Si O O O O O Si Si O Si O O O Si O O O Si O Si Si Si O O Si Si O Si Si Si O O O Si Si O Si O O Si O O O O O Si O Si O O O O Si O Si O Si O O O O O O O O O O O O O O O Hf Hf O O O O O Hf Hf Hf Hf O O O O O O O Hf O Hf Hf O Hf O Hf Hf O O O O O Hf O O O O O O Hf O O O Hf O O Hf Hf O Hf O O Hf O Hf Hf O Hf O O O O O O Hf Hf O U O O O Ca Ca O O O O O Ca O O O U U O O O O Ca U", "tags": "110111110011111110000100100001110110001000001000001010101010001011100111111222121221212111212211212222212221112112122112121111122212212211122211111111111111111111111111", "positions_angstrom": [[0.668, 3.955, 17.116], [0.459, 4.661, 12.388], [5.498, 1.942, 8.0], [0.722, 7.834, 13.032], [9.344, 10.218, 18.515], [3.884, 7.422, 10.355], [2.574, 6.72, 9.662], [8.612, 0.693, 14.39], [8.62, 5.064, 6.9], [3.021, 6.167, 8.206], [2.783, 1.696, 17.112], [6.402, 6.459, 11.037], [5.423, 7.741, 10.783], [8.095, 9.71, 14.612], [2.658, 5.861, 13.314], [9.44, 4.688, 12.951], [9.036, 7.268, 11.434], [2.45, 4.68, 5.997], [6.457, 4.384, 8.229], [3.416, 8.642, 6.461], [3.221, 0.674, 7.64], [8.356, 5.9, 9.356], [1.993, 8.897, 7.257], [6.089, 3.212, 7.177], [2.447, 1.556, 14.349], [8.752, 9.887, 7.522], [2.376, 6.126, 6.691], [6.188, 8.374, 8.012], [5.011, 3.895, 6.174], [3.759, 1.562, 10.134], [2.03, 4.924, 12.151], [5.142, 9.465, 13.441], [9.232, 0.253, 6.222], [8.001, 6.127, 10.896], [7.404, 2.043, 19.887], [0.744, 7.982, 7.783], [3.233, 3.182, 7.992], [9.786, 8.64, 7.694], [1.239, 7.619, 9.329], [7.53, 5.58, 8.016], [8.826, 3.444, 6.801], [0.48, 1.343, 7.84], [0.002, 1.269, 6.28], [3.533, 9.895, 5.43], [2.177, 5.542, 10.675], [3.462, 3.5, 6.393], [7.404, 2.807, 6.33], [4.726, 8.61, 7.394], [8.807, 0.345, 8.841], [3.287, 2.171, 5.486], [3.383, 6.762, 15.867], [3.953, 1.818, 8.541], [4.727, 0.453, 12.921], [2.821, 0.724, 6.033], [2.846, 3.512, 12.206], [9.991, 2.781, 5.873], [6.471, 9.467, 14.385], [9.069, 2.975, 8.343], [9.652, 7.553, 12.909], [6.768, 6.92, 7.594], [9.789, 1.638, 8.9], [0.836, 6.633, 6.853], [1.793, 1.55, 15.828], [7.237, 9.408, 7.348], [5.469, 8.605, 12.119], [10.164, 1.853, 10.428], [0.568, 3.04, 18.506], [3.229, 7.18, 5.78], [1.272, 0.677, 5.519], [8.337, 4.807, 11.761], [8.784, 8.77, 13.467], [6.121, 8.593, 9.6], [0.975, 8.82, 20.748], [6.978, 6.914, 18.948], [8.609, 8.975, 16.022], [10.079, 5.363, 24.52], [2.022, 5.369, 24.56], [7.59, 3.621, 22.752], [2.344, 1.764, 19.203], [0.874, 0.113, 24.14], [1.479, 7.292, 18.849], [10.116, 3.612, 22.563], [2.023, 8.862, 24.56], [3.763, 9.017, 20.982], [4.823, 5.375, 24.501], [10.33, 0.016, 20.434], [3.454, 8.867, 23.025], [10.152, 3.634, 20.336], [2.772, 5.586, 18.899], [4.047, 7.401, 18.93], [4.825, 1.874, 24.503], [0.73, 7.883, 15.834], [10.116, 7.115, 22.564], [4.865, 7.119, 22.543], [3.959, 0.26, 18.994], [6.052, 9.314, 17.714], [8.707, 5.37, 23.048], [2.014, 4.843, 17.19], [8.706, 1.87, 23.047], [0.874, 7.115, 24.142], [7.592, 7.122, 22.752], [6.115, 0.123, 24.135], [4.824, 8.872, 24.499], [2.618, 8.914, 19.374], [0.875, 3.614, 24.142], [2.336, 0.115, 22.742], [4.864, 3.618, 22.547], [1.279, 10.427, 18.845], [6.261, 5.073, 20.612], [9.14, 5.43, 20.861], [6.116, 3.622, 24.135], [9.45, 7.684, 18.406], [4.578, 10.451, 15.864], [7.264, 5.372, 24.564], [7.192, 1.289, 16.757], [2.338, 3.618, 22.745], [10.079, 8.871, 24.519], [7.656, 8.894, 19.062], [5.038, 2.761, 15.828], [2.026, 1.864, 24.559], [7.016, 0.488, 19.384], [6.116, 7.122, 24.132], [3.698, 1.781, 20.925], [0.823, 0.206, 16.047], [5.378, 6.907, 20.432], [6.899, 4.85, 18.539], [3.84, 8.703, 14.111], [3.455, 1.867, 23.028], [7.266, 1.874, 24.57], [7.588, 0.124, 22.753], [4.817, 3.607, 20.455], [7.264, 8.874, 24.565], [3.454, 5.37, 23.027], [5.245, 0.153, 20.558], [2.335, 7.118, 22.74], [8.706, 8.873, 23.046], [8.908, 8.873, 20.797], [3.134, 3.567, 19.287], [3.738, 5.503, 20.866], [4.863, 0.12, 22.546], [10.084, 1.864, 24.516], [10.114, 0.111, 22.56], [10.404, 7.03, 20.292], [2.248, 7.494, 14.33], [4.88, 5.118, 18.326], [0.005, 9.163, 17.14], [6.025, 2.815, 18.842], [9.157, 3.355, 13.734], [0.723, 2.797, 15.922], [8.55, 6.424, 16.076], [9.756, 1.435, 12.503], [9.308, 6.147, 13.795], [1.504, 0.496, 12.056], [0.874, 1.812, 20.644], [6.256, 2.043, 21.085], [8.83, 1.688, 20.839], [8.639, 2.753, 15.778], [8.303, 3.366, 19.266], [6.023, 7.129, 16.031], [0.999, 5.214, 20.094], [5.312, 1.293, 17.045], [4.635, 8.254, 16.653], [9.81, 4.734, 16.831], [2.925, 8.994, 17.232], [7.133, 4.718, 16.609], [6.233, 8.81, 20.537], [4.842, 4.945, 16.023], [3.051, 1.468, 12.238]]}, "structure_after_r2SCAN": {"cell_angstrom": [10.5, 10.5, 30.0], "elements": "Si O O O O O Si O O O O O Si Si O Si O O O Si O O O Si O Si Si Si O O Si Si O Si Si Si O O O Si Si O Si O O Si O O O O O Si O Si O O O O Si O Si O Si O O O O O O O O O O O O O O O Hf Hf O O O O O Hf Hf Hf Hf O O O O O O O Hf O Hf Hf O Hf O Hf Hf O O O O O Hf O O O O O O Hf O O O Hf O O Hf Hf O Hf O O Hf O Hf Hf O Hf O O O O O O Hf Hf O U O O O Ca Ca O O O O O Ca O O O U U O O O O Ca U", "tags": "110111110011111110000100100001110110001000001000001010101010001011100111111222121221212111212211212222212221112112122112121111122212212211122211111111111111111111111111", "positions_angstrom": [[-0.165, 4.001, 16.742], [0.072, 4.536, 12.072], [5.498, 1.942, 8.0], [0.128, 7.949, 12.96], [8.695, 10.284, 18.21], [3.675, 7.508, 10.31], [2.463, 6.696, 9.634], [8.046, 0.548, 14.088], [8.62, 5.064, 6.9], [3.021, 6.167, 8.206], [1.927, 1.742, 16.594], [6.06, 6.458, 10.947], [5.194, 7.828, 10.73], [7.388, 9.669, 14.55], [2.102, 5.753, 13.287], [9.082, 4.566, 12.718], [8.557, 7.334, 11.419], [2.45, 4.68, 5.997], [6.457, 4.384, 8.229], [3.416, 8.642, 6.461], [3.221, 0.674, 7.64], [8.282, 5.934, 9.369], [1.993, 8.897, 7.257], [6.089, 3.212, 7.177], [1.116, 1.431, 13.754], [8.752, 9.887, 7.522], [2.376, 6.126, 6.691], [6.188, 8.374, 8.012], [5.011, 3.895, 6.174], [3.617, 1.569, 10.09], [1.657, 4.835, 12.028], [4.488, 9.552, 13.279], [9.232, 0.253, 6.222], [7.65, 6.14, 10.82], [6.685, 2.178, 19.467], [0.744, 7.982, 7.783], [3.233, 3.182, 7.992], [9.786, 8.64, 7.694], [1.136, 7.585, 9.323], [7.53, 5.58, 8.016], [8.826, 3.444, 6.801], [0.48, 1.343, 7.84], [0.002, 1.269, 6.28], [3.533, 9.895, 5.43], [2.049, 5.498, 10.628], [3.462, 3.5, 6.393], [7.404, 2.807, 6.33], [4.726, 8.61, 7.394], [8.807, 0.345, 8.841], [3.287, 2.171, 5.486], [2.681, 6.788, 15.765], [3.953, 1.818, 8.541], [3.889, 0.449, 12.706], [2.821, 0.724, 6.033], [2.475, 3.388, 12.088], [9.991, 2.781, 5.873], [5.772, 9.621, 14.29], [9.069, 2.975, 8.343], [9.105, 7.468, 12.922], [6.768, 6.92, 7.594], [9.789, 1.638, 8.9], [0.836, 6.633, 6.853], [0.85, 1.538, 15.384], [7.237, 9.408, 7.348], [5.13, 8.721, 12.045], [10.372, 1.747, 10.444], [-0.192, 3.11, 18.134], [3.229, 7.18, 5.78], [1.272, 0.677, 5.519], [7.922, 4.768, 11.612], [7.993, 8.348, 13.713], [6.039, 8.622, 9.598], [0.274, 8.924, 20.344], [6.213, 7.045, 18.45], [7.815, 9.102, 16.058], [9.348, 5.491, 24.117], [1.291, 5.496, 24.156], [6.859, 3.748, 22.348], [1.578, 1.906, 18.799], [0.143, 0.241, 23.737], [0.763, 7.455, 18.39], [9.385, 3.74, 22.16], [1.292, 8.99, 24.156], [3.078, 9.153, 20.582], [4.092, 5.502, 24.098], [9.634, 0.128, 20.089], [2.723, 8.995, 22.622], [9.391, 3.758, 19.937], [2.083, 5.693, 18.33], [3.362, 7.532, 18.549], [4.094, 2.002, 24.1], [0.001, 7.857, 15.603], [9.385, 7.242, 22.16], [4.134, 7.247, 22.14], [3.239, 0.412, 18.58], [5.303, 9.482, 17.355], [7.976, 5.498, 22.644], [1.158, 4.907, 16.736], [7.975, 1.998, 22.644], [0.143, 7.243, 23.739], [6.861, 7.25, 22.349], [5.384, 0.25, 23.732], [4.093, 9.0, 24.096], [1.934, 9.045, 18.992], [0.144, 3.742, 23.739], [1.605, 0.242, 22.338], [4.133, 3.746, 22.144], [0.589, 10.549, 18.479], [5.51, 5.19, 20.094], [8.417, 5.54, 20.479], [5.385, 3.749, 23.731], [8.748, 7.721, 18.144], [3.798, 10.55, 15.462], [6.532, 5.5, 24.161], [6.297, 1.406, 16.221], [1.607, 3.746, 22.342], [9.348, 8.999, 24.116], [6.957, 9.008, 18.645], [4.121, 2.853, 15.36], [1.294, 1.992, 24.156], [6.311, 0.637, 18.948], [5.385, 7.25, 23.728], [2.949, 1.921, 20.511], [-0.022, 0.16, 15.74], [4.668, 7.044, 20.056], [6.074, 4.957, 18.017], [3.255, 8.6, 13.875], [2.724, 1.995, 22.624], [6.535, 2.002, 24.166], [6.857, 0.252, 22.35], [4.06, 3.718, 20.057], [6.532, 9.001, 24.162], [2.723, 5.497, 22.624], [4.538, 0.286, 20.152], [1.604, 7.245, 22.337], [7.975, 9.001, 22.643], [8.177, 9.023, 20.425], [2.444, 3.687, 18.777], [3.014, 5.623, 20.399], [4.132, 0.248, 22.143], [9.352, 1.992, 24.113], [9.383, 0.239, 22.157], [9.725, 7.099, 19.952], [1.632, 7.477, 14.173], [4.109, 5.271, 17.679], [-0.627, 9.132, 16.952], [5.227, 2.966, 18.399], [8.719, 3.224, 13.443], [-0.175, 2.806, 15.585], [7.806, 6.531, 15.698], [9.444, 1.336, 12.55], [8.994, 5.953, 13.643], [1.612, -0.265, 11.45], [0.165, 1.943, 20.267], [5.521, 2.18, 20.651], [8.103, 1.845, 20.43], [7.814, 2.837, 15.447], [7.539, 3.484, 18.814], [5.355, 7.232, 15.615], [0.27, 5.322, 19.625], [4.437, 1.446, 16.625], [3.989, 8.344, 16.356], [8.97, 4.777, 16.501], [2.219, 9.097, 16.856], [6.386, 4.762, 16.084], [5.53, 8.944, 20.11], [4.182, 5.062, 15.373], [2.271, 1.408, 11.74]]}, "run_times": ["melt and quench of 2 cells with the learned potential PET-MAD, 64 runs (168 atoms): 3,967 to 7,503 s each on 4 vCPUs (AMD EPYC).", "r²SCAN relaxation, 128 runs (168 atoms): 435 to 2,648 s each on 16 vCPUs (AMD EPYC, Intel Xeon).", "HSE06 single point, 4 runs (168 atoms): 721 to 2,052 s each on 16 vCPUs (AMD EPYC, Intel Xeon)."]}